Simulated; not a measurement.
{"fragment": "Ni(EtCp)2", "formula": "NiC14H18", "covered_by": "Cl*, 8 in the cell, or 5.2 a nm²", "abbreviations": {"EtCp": "ethylcyclopentadienyl, C7H9"}, "face": "NiSi(111)", "about": "Part of a network of reactions for the thermal atomic layer deposition of NiSi on itself. The slab was cut from the crystal at rev-vdW-DF2's lattice (a = 5.156, b = 3.364, c = 5.600 Å), and is 8.2 Å thick, with its lowest 57% of atoms held and Ni and Si outermost. In rev-vdW-DF2 it had the lowest surface energy, by only 1 to 3%, of 39 endings of 9 low-index faces that aren't polar, each in its smallest cell, at chemical potentials midway between those of the film's equilibria with its two neighbouring solids. In rev-vdW-DF2's tests of this slab with Cl, CO and an adatom, a finer k-mesh than the energies' moved an energy of adsorption by up to 0.01 eV (0.8%), a wider cell (where the site was the same) by 0.009 eV (0.7%), and more held layers by 0.03 eV (2.3%), where the percentages are of those energies' mean size.", "method": "Plane-wave PAW DFT in our DFT code. rev-vdW-DF2 made the structures and vibrations, from starts that learned potentials proposed, and r²SCAN+rVV10, optB88-vdW and RPBE are single points on those structures. optB88-vdW is close kin to rev-vdW-DF2, so their agreement shows little. RPBE has no dispersion, so it binds large fragments too weakly, to the slab and to each other. A star marks what is adsorbed. Energies are electronic, with no zero-point energy unless they say so. PET-MAD ran with D3 dispersion. The slab is Ni56Si64, with its lowest 68 atoms held, in a cell of 1.54 nm² by 30 Å, with a dipole correction. Its k-mesh is 2×2 shifted for structures and 3×3 shifted for energies, which are extrapolated from a Gaussian smearing of 0.2 eV. Each energy had a search for lower electronic states. rev-vdW-DF2's also tested for a magnet, and the other methods have spin only where it found one. In a bond or a structure the slab's atoms are marked (s) and the layer's (l), and z is from the slab's highest atom under the layer alone. Atoms count as bonded within 1.22 times the sum of their covalent radii plus 0.1 Å, and hollows of different stacking aren't told apart. Wavenumbers are with the slab held still, so by the reduced mass the stretch of a bond to one of its atoms is too low, by up to about half where that atom is much the lighter. The layer is held still too, so the stretch of a heavy atom's bond to one of its light atoms can be several times too low. The layer's copies are spectators, and whatever the equation names is added to them. Every structure has that same count, which stay whole on the slab but are arranged anew, and its energy is taken against the layer alone, as its own search arranged it, which needn't be the lowest way. What is added can squeeze the spectators into the rest of a small cell, which can cost more than on a wide face at this coverage. Only a metal atom that is added, bare or in a complex, may bond to spectators, and not if one of its ligands is their like. Any other bond to one counts as another species, and so as another step. Whether such a layer would form, or last at a process's temperature, isn't tested here.", "the_layer_alone_in_rev-vdW-DF2": {"copies_by_their_bonds": {"Cl to 1 Si": 8}}, "known_errors": ["Against 9 binding energies of H, O and small molecules on Ru, Rh and Ir, derived from measurements, the mean absolute error was 0.33 eV (29% of the mean size) in rev-vdW-DF2, 0.49 (43%) in r²SCAN+rVV10, 0.33 (29%) in optB88-vdW and 0.29 (25%) in RPBE. In rev-vdW-DF2, all of them were too strong. RPBE's error is mostly that of NH₃ and two alkanes, which it binds too weakly or not at all. In rev-vdW-DF2, 7 differences between them of over 0.2 eV (0.61 on average) were 25% off, and 100% had the right sign. So rev-vdW-DF2 missed our pass mark (0.2 eV and 25%, with differences under 50% off and 85% right in sign). Trends between faces are barely tested. No measured case had a halogen, a precursor or a large ligand, or was on Mo or a compound.", "In all 26 whole reactions that were checked against tabulated enthalpies (of metal halides, carbonyls and RuO₄), all four methods put the way from the gaseous precursor to the film too far uphill, by a mean 1.6 to 1.9 eV a molecule (47% to 57% of the mean size). Their spread doesn't show this error, and how it's shared among the steps is unknown.", "That check is of clean faces. Among spectators only two values were checked, water's binding among O on Ru and CO's barrier to burning among O on Rh (with 0.44 of a layer, against the measured 0.5), and the mean absolute error was 0.18 eV (20% of the mean size) in rev-vdW-DF2, 0.33 (37%) in r²SCAN+rVV10, 0.18 (21%) in optB88-vdW and 0.27 (30%) in RPBE. These are too few for a pass.", "A lower arrangement may exist. A fragment that is no step's reactant has seldom had such a start.", "Of 161 random states and tops on covered faces, a search twice as long from another seed found one lower by over 0.1 eV for 29 (18%), by 1.12 eV at most, and only a higher one for 25. It found one for 1 of the 2 that had none.", "In 14 random cases with no spin in the narrower cells, VASP's r²SCAN+rVV10 gave the saddles' heights over their two ends within 0.008 eV of this program's on average (1.0% of their mean size), and 0.04 eV at worst."], "search": "The learned potential PET-MAD relaxed 56 starts, and then 32 changes to the lowest. The starts brought the free molecule down onto the layer or into a hole in it, or took its poses from the clean face, so a lower form may lie behind a barrier. Another learned potential relaxed the lowest again. DFT relaxed 6 of the proposed structures.", "reaction": "Ni(EtCp)2(g) → Ni(EtCp)2*", "its_energy_eV": {"covered": {"rev-vdW-DF2": -1.42, "r²SCAN+rVV10": -1.16, "optB88-vdW": -1.56, "RPBE": 0.64, "range": "2.20 eV, 184% of their mean size (0.40 eV without RPBE)", "signs": "differ, but only by RPBE's"}, "clean": {"rev-vdW-DF2": -2.15, "r²SCAN+rVV10": -2.03, "optB88-vdW": -2.21, "RPBE": -0.59}}, "rise_from_the_clean_face_eV": {"rev-vdW-DF2": 0.73, "r²SCAN+rVV10": 0.86, "optB88-vdW": 0.66, "RPBE": 1.23, "range": "0.57 eV, 66% of their mean size (0.20 eV without RPBE)", "signs": "agree"}, "in_rev-vdW-DF2": {"bonded": "C to 1 Si (×2)", "bonded_on_the_clean_face": "C to 1 Si (×2)", "bonds_to_the_slab_Å": {"C30–Si(s)": [2.02], "C32–Si(s)": [1.96]}, "own_bonds_Å": {"C2–C6": 1.53, "Ni1–C9": 2.1, "C6–C9": 1.5, "Ni1–C10": 2.12, "C9–C10": 1.44, "Ni1–C12": 2.14, "C10–C12": 1.42, "Ni1–C14": 2.08, "C12–C14": 1.43, "Ni1–C16": 2.09, "C9–C16": 1.43, "C14–C16": 1.43, "C18–C22": 1.52, "Ni1–C25": 2.04, "C22–C25": 1.5, "Ni1–C26": 1.94, "C25–C26": 1.43, "Ni1–C28": 2.0, "C26–C28": 1.44, "C28–C30": 1.5, "C25–C32": 1.51, "C30–C32": 1.55}, "bader_charge_e": -0.73, "bader_charges_e": {"Ni1": 0.58, "C2": 0.04, "C6": 0.07, "C9": -0.09, "C10": -0.12, "C12": -0.09, "C14": -0.12, "C16": -0.12, "C18": 0.03, "C22": 0.06, "C25": -0.09, "C26": -0.12, "C28": -0.13, "C30": -0.5, "C32": -0.57}, "work_function_eV": {"the_layer_alone": 5.55, "with_it": 4.65}, "to_the_nearest_spectators_Å": ["H33–Cl(l) 2.43", "H5–Cl(l) 2.88", "H3–Cl(l) 3.10"], "structure_Å": "Ni1 0.00 0.00 4.19; C2 -2.31 3.00 4.54; H3 -2.42 2.39 3.63; H4 -2.99 2.59 5.31; H5 -2.64 4.02 4.30; C6 -0.86 3.01 5.03; H7 -0.77 3.68 5.90; H8 -0.21 3.45 4.25; C9 -0.32 1.67 5.42; C10 -1.06 0.55 5.94; H11 -2.14 0.50 6.05; C12 -0.15 -0.50 6.27; H13 -0.41 -1.47 6.66; C14 1.16 -0.05 5.91; H15 2.08 -0.62 6.01; C16 1.06 1.30 5.43; H17 1.89 1.92 5.10; C18 1.61 -3.21 3.82; H19 1.13 -2.91 4.77; H20 2.46 -3.86 4.04; H21 0.88 -3.80 3.24; C22 2.06 -1.98 3.03; H23 2.52 -2.33 2.08; H24 2.88 -1.46 3.55; C25 0.98 -0.99 2.70; C26 -0.43 -1.23 2.75; H27 -0.95 -2.15 3.00; C28 -1.05 0.04 2.48; H29 -2.13 0.21 2.50; C30 -0.10 0.94 1.73; H31 -0.04 1.96 2.15; C32 1.25 0.19 1.80; H33 2.07 0.84 2.17; Si(s) -0.78 1.38 -0.12; Si(s) 1.84 -0.34 0.00; Cl(l) 4.22 1.95 1.98; Cl(l) -2.94 5.44 1.82; Cl(l) -5.08 2.69 2.08"}, "run_times": ["a search for a fragment's layers with the learned potential PET-MAD (144 atoms): 4,273 s on 16 vCPUs (AMD EPYC).", "anneals by molecular dynamics, and relaxations with a learned potential, and not DFT (128 atoms): 38 s on one shared H100.", "relaxations with a learned potential, and not DFT, 2 runs (128 to 161 atoms): 1 to 2 s each on one shared H100.", "rev-vdW-DF2 relaxation of a slab in our DFT code, 11 runs (128 to 161 atoms): 82 to 1,355 s each on 16 vCPUs (AMD EPYC, Intel Xeon).", "rev-vdW-DF2 single point on a slab in our DFT code, with a search for lower electronic states, 5 runs (128 to 161 atoms): 42 to 1,439 s each on 16 vCPUs (AMD EPYC, Intel Xeon).", "a search for a fragment's poses with the learned potential PET-MAD (153 atoms): 2,976 s on 16 vCPUs (AMD EPYC).", "a search for a fragment's poses among spectators with the learned potential PET-MAD (161 atoms): 692 s on 16 vCPUs (Intel Xeon).", "r²SCAN+rVV10 single point on a slab in our DFT code, with a search for lower electronic states, 2 runs (128 to 161 atoms): 479 to 946 s each on 16 vCPUs (AMD EPYC, Intel Xeon).", "optB88-vdW single point on a slab in our DFT code, with a search for lower electronic states, 2 runs (128 to 161 atoms): 115 to 173 s each on 16 vCPUs (AMD EPYC, Intel Xeon).", "RPBE single point on a slab in our DFT code, with a search for lower electronic states, 2 runs (128 to 161 atoms): 75 to 103 s each on 16 vCPUs (AMD EPYC, Intel Xeon).", "rev-vdW-DF2 force constants of an adsorbate by finite differences in our DFT code, 6 runs (161 atoms): 873 to 2,064 s each on 16 vCPUs (AMD EPYC, Intel Xeon)."]}